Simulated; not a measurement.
{"formula": "Tl4Zn3F10", "space_group": "I4/mmm", "property": "band gap", "method": {"name": "HSE06, without phonons or spin–orbit coupling, but for the values that name the coupling", "program": "dft", "known_error": "In our tests on ten halides of Tl or Pb, HSE06 without spin–orbit coupling missed the measured gap by 0.3 eV on average, either way."}, "notes": ["HSE06's band edges were sought on its k-mesh, at points where the ground state's bands lie at or near their edges, and where its own levels pointed to a narrower gap. So a place that symmetry doesn't fix is usually taken from those bands, and is only rough.", "The change that spin–orbit coupling makes to the gap is from HSE06 made self-consistent with it.", "In our tests on five halides of Tl or Pb, HSE06's gap with the coupling was 0.4 to 1.0 eV narrower than the measured one.", "Coordinates of k are in the reciprocal axes of the conventional cell."], "structure": {"cell": {"a": 4.113, "c": 30.446}, "sites": [["Tl", "4e", 0, 0, 0.2967], ["Tl", "4e", 0, 0, 0.4322], ["Zn", "2a", 0, 0, 0], ["Zn", "4e", 0, 0, 0.1355], ["F", "4c", 0, 0.5, 0], ["F", "4e", 0, 0, 0.0677], ["F", "4e", 0, 0, 0.2008], ["F", "8g", 0, 0.5, 0.1359]], "relaxed_in": "r²SCAN", "starting_structure": "a calculated one from the Alexandria database"}, "values": {"band_gap_eV": 4.81, "gap_type": "direct", "valence_top_at": "near k = (0.46, 0, 0.99)", "conduction_bottom_at": "near k = (0.46, 0, 0.99)", "least_direct_gap_eV": 4.81, "band_gap_with_spin_orbit_eV": 4.62, "least_direct_gap_with_spin_orbit_eV": 4.62}, "ground_state": {"method": "r²SCAN", "program": "dft", "energy_above_hull_meV_per_atom": 0, "band_gap_eV": 4.16, "band_gap_with_spin_orbit_eV": 3.96, "magnetic_order": "none"}, "notes_on_the_results": {"notes": ["The valence bands are as high at the zone-boundary point k = (0.5, 0, 0.5), to within 0.01 eV."]}, "run_times": {"this_property": ["HSE06 single point with band energies, 2 runs (17 atoms, 25 k-points): 12 s (bands at 5 k-points) and 17 s (bands at 2 k-points) on 16 vCPUs.", "HSE06+SOC single point with band energies (17 atoms, 25 k-points, bands at 2 k-points): 78 s on 32 vCPUs (Intel Xeon).", "Together these used 49 vCPU-minutes."]}}